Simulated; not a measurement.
{"formula": "CoZr2S4", "space_group": "Cm", "property": "band gap and magnetic moments under pressure", "method": {"name": "r²SCAN, from cells of slightly less and more volume with the shape and atoms relaxed, at 0 K", "program": "dft", "known_error": "In our tests of r²SCAN on nine mostly stiff crystals without moments, the gap's dE/d ln V was on average 1.0 eV from the measured one and its dE/dP 7 meV per GPa, though a soft crystal's error per GPa can be many times that, and those tests say nothing of a magnet's slopes."}, "notes": ["The remaining notes are on the crystal's structure and ground state.", "r²SCAN's large moments can open a gap in a chalcogenide or pnictide of Fe, Co or Ni that is really a metal, as FeSe is, though a real gap may also be over twice as wide.", "r²SCAN can choose the wrong magnetic order, or give one to a crystal that really has none.", "r²SCAN puts the magnetic metals Cr, Fe and Co too low in energy beside many of their compounds, so this crystal's energy above the hull may be too high."], "caution": "Some of these results are doubtful; see the notes after them.", "values": {"gap_slope_with_pressure_meV_per_GPa": -3.6, "gap_slope_with_log_volume_eV": 0.24, "least_direct_gap_slope_with_log_volume_eV": 2.19, "log_moment_slope_with_log_volume": 1.91, "hydrostatic_bulk_modulus_GPa": 67.6}, "structure": {"cell": {"a": 13.263, "b": 3.669, "c": 6.32, "beta": 117.77}, "sites": [["Co", "2a", 0, 0, 0], ["Zr", "2a", 0.1778, 0, 0.4995], ["Zr", "2a", 0.6751, 0, 0.0109], ["S", "2a", 0.0517, 0, 0.7096], ["S", "2a", 0.3036, 0, 0.2956], ["S", "2a", 0.5441, 0, 0.2108], ["S", "2a", 0.8033, 0, 0.7916]], "relaxed_in": "r²SCAN", "starting_structure": "a calculated one from the Materials Project"}, "ground_state": {"method": "r²SCAN", "program": "dft", "energy_above_hull_meV_per_atom": 43, "band_gap_eV": 0.17, "magnetic_order": "ferromagnetic", "kind_of_order_is_decided_in_this_method": false}, "notes_on_the_results": {"notes": ["With 1% less and more volume (steps of 0.01 in ln V), and the shape and atoms relaxed, in the same magnetic order, the pressure changes by +0.70 and −0.65 GPa, which is a bulk modulus of 67.6 GPa. Each 1% of volume changes a by 0.46%, b by 0.28% and c by 0.26%, and the angles too.", "The r²SCAN gap changes by −1 meV when squeezed and by +3 meV when stretched, so dE/d ln V is 0.24 eV and dE/dP is −3.6 meV per GPa. The two sides differ, so that slope is rough.", "The least direct gap changes by −23 meV when squeezed and by +21 meV when stretched, so its dE/d ln V is 2.19 eV and its dE/dP is −32.4 meV per GPa.", "The integral of the spin density's size, which is 0.27 μB per atom, changes by −1.90% when squeezed and by +1.92% when stretched, so d ln m/d ln V is 1.91. The net moment doesn't change.", "A slope of under 1 eV in the volume is within the method's error, so even its sign is unsure.", "The remaining notes are on the crystal's structure and ground state.", "The magnetic order is undecided, since an order that lay near or below parallel spins in rougher runs has no final run on this structure.", "A distortion to a lower symmetry strains the crystal by up to 0.3% and shifts atoms by up to 0.07 Å, which is averaged out in the structure that is given."]}, "run_times": {"this_property": ["r²SCAN relaxation in a fixed cell, 11 runs (28 atoms, 96 k-points, spin-polarised): from 2.5 min (1 step) to 8.7 min (7 steps) on 16 vCPUs (AMD EPYC), summing to 70 min.", "r²SCAN single point, 2 runs (14 atoms, 180 k-points, spin-polarised): 31 to 40 s each on 16 vCPUs (AMD EPYC).", "r²SCAN single point with band energies, 3 runs (14 atoms, 180 k-points, bands at 261 k-points, spin-polarised): 44 to 65 s each on 16 vCPUs (AMD EPYC), summing to 2.7 min.", "Together these used 20 vCPU-hours."]}}